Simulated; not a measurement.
{"formula": "Ca2LaIr", "space_group": "Pnma", "property": "plasma frequency and Fermi velocity", "method": {"name": "r²SCAN", "program": "The DFT code and BoltzTraP2 26.3.1", "known_error": "In our tests on 28 metals, its plasma frequencies missed the measured ones by 13% in the median and were mostly too high, most of all in the magnets Fe and FeSn, at 1.7 and 2.6 times the measured."}, "notes": ["BoltzTraP2 interpolated the bands from 1323 irreducible k-points. The sums over the Fermi surface are at 300 K, without spin–orbit coupling. The plasma frequency is Drude's, unscreened. All electrons are taken to have one mean free path λ, which isn't calculated. Correlations that make electrons heavier are left out."], "caution": "The crystal's structure or ground state is in some doubt; see the notes after the results.", "structure": {"cell": {"a": 7.619, "b": 9.734, "c": 6.64}, "sites": [["Ca", "8d", 0.166, 0.0699, 0.168], ["La", "4c", 0.053, 0.25, 0.6526], ["Ir", "4c", 0.3714, 0.25, 0.4854]], "relaxed_in": "r²SCAN", "starting_structure": "a calculated one from the Alexandria database"}, "values": {"plasma_frequency_eV": 1.72, "rms_fermi_velocity_1e5_m_per_s": 2.49, "resistivity_times_mean_free_path_1e-16_ohm_m2": 45.1, "lowest_plasma_frequency_eV": 1.47, "highest_plasma_frequency_eV": 1.85, "resistivity_times_mean_free_path_along_best_axis_1e-16_ohm_m2": 39.1, "resistivity_times_mean_free_path_along_worst_axis_1e-16_ohm_m2": 56.3}, "ground_state": {"method": "r²SCAN", "program": "dft", "energy_above_hull_meV_per_atom": 19, "magnetic_order": "none"}, "notes_on_the_results": {"notes": ["The plasma frequency is 1.85 eV along a, 1.82 along c and 1.47 along b, with a root mean square of 1.72. On their own k-mesh, these sums have 0.56 states per eV and atom at the Fermi level.", "The resistivity times λ is 39.1 × 10⁻¹⁶ Ω m² along a, 43.2 along c and 56.3 along b, with a harmonic mean of 45.1.", "The remaining notes are on the crystal's structure and ground state.", "The crystal lies 19 meV per atom above another structure of this formula, one from OQMD in space group Cmcm."]}, "run_times": {"this_property": ["r²SCAN single point with band energies, 10 runs (16 atoms, 96 k-points): from 27 s (bands at 200 k-points) to 1.7 min (bands at 661 k-points) on 16 vCPUs, summing to 9.0 min.", "BoltzTraP2, band interpolation and Boltzmann transport, 5 runs (16 atoms): from 3 s (8 bands, 36 irreducible k-points) to 10 s (9 bands, 1,323 irreducible k-points) on 4 vCPUs (AMD EPYC), summing to 23 s.", "Together these used 2.4 vCPU-hours."]}}